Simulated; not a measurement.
{"formula": "CuBr", "space_group": "P6_3/mmc", "property": "spin–orbit splittings at the band edges", "method": {"name": "r²SCAN with spin–orbit coupling", "program": "dft", "known_error": "In our tests on 11 semiconductors with no atom heavier than tellurium, r²SCAN's split-off energies were typically 5% under the measured ones (in Carrier and Wei, arXiv:cond-mat/0403409), while its gaps are usually too narrow, and its spin splittings have had only one test against measurement (Sakano et al., arXiv:1205.3005)."}, "notes": ["The bands, and so the gap, were made self-consistent with spin–orbit coupling, with no atom moved.", "The crystal has an inversion, which with time reversal keeps every level twofold, so no band's spins are split.", "The remaining notes are on the crystal's structure and ground state.", "Another structure of this formula, one from Alexandria in space group I4/m, lies 85 meV per atom below the crystal.", "r²SCAN binds monovalent Cu in halides too weakly against divalent Cu and the metal, by 0.3 to 0.5 eV for each Cu atom in our tests against measurement. So it makes the real CuCl, CuBr and CuI unstable, and halides with less Cu too stable.", "r²SCAN puts Cu's and Ag's filled d levels too high, so such a compound's gap is typically 1 to 2 eV too narrow, and can close."], "caution": "The crystal's structure or ground state is in some doubt; see the notes after the results.", "structure": {"cell": {"a": 4.109, "c": 6.091}, "sites": [["Cu", "2b", 0, 0, 0.25], ["Br", "2c", "1/3", "2/3", 0.25]], "relaxed_in": "r²SCAN", "starting_structure": "a calculated one from the Materials Project"}, "values": {"r²SCAN_gap_without_the_coupling_eV": 0.83, "r²SCAN_gap_with_the_coupling_eV": 0.8, "valence_top_at": "Γ", "conduction_bottom_at": "Γ", "valence_spin_splitting_meV": 0, "valence_spin_splitting_coefficient_α_eV_Å": 0, "conduction_spin_splitting_meV": 0, "conduction_spin_splitting_coefficient_α_eV_Å": 0}, "measured": ["Measured on CuBr (zinc blende, F-43m): band gap 3.05 eV (298 K).", "Measured on CuBr (sphalerite, F-43m): band gap 2.96 eV (298 K).", "Measured on CuBr (cubic, F-43m): band gap 2.94 eV (293 K)."], "ground_state": {"method": "r²SCAN", "program": "dft", "energy_above_hull_meV_per_atom": 91, "magnetic_order": "none"}, "notes_on_the_results": {"notes": ["Without the coupling, neither edge is a threefold level that lies clear of the other bands, so no split-off energy is given.", "The remaining notes are on the crystal's structure and ground state.", "Another structure of this formula, a measured one (COD 9013929) in space group F-43m, lies 43 meV per atom below the crystal."]}, "run_times": {"this_property": ["r²SCAN+SOC single point with band energies (4 atoms, 245 k-points, with a search for the band edges over many further k-points): 6 s on 16 vCPUs (AMD EPYC)."]}}